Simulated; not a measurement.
{"formula": "C2H6ClCuSe", "space_group": "P2_1/c", "property": "electric field gradients and quadrupole couplings", "method": {"name": "r²SCAN+rVV10", "program": "dft", "known_error": "In our tests on 74 crystals, 83 quadrupole couplings of various elements lay typically 10% from the measured ones, and within 25% four times in five, though small ones can be far off."}, "notes": ["The gradients are for atoms at rest. Vzz is the tensor's principal value of largest size. A coupling is the size of eQVzz/h, for the isotope's tabulated quadrupole moment Q (Stone, IAEA, INDC(NDS)-0833, 2021). A site's number counts its element's sites in the structure's order.", "Our tests had no ²H. Where water or a CH₃, NH₃ or NH₄ group turns, a measured coupling is an average, and can be far smaller.", "The remaining notes are on the crystal's structure and ground state.", "r²SCAN binds monovalent Cu in halides too weakly against divalent Cu and the metal, by 0.3 to 0.5 eV for each Cu atom in our tests against measurement. So it makes the real CuCl, CuBr and CuI unstable, and halides with less Cu too stable.", "r²SCAN+rVV10 puts Cu's and Ag's filled d levels too high, so such a compound's gap is typically 0.6 to 1.1 eV too narrow, and can close."], "caution": "Some of these results are doubtful; see the notes after them.", "values": {"sites": {"Cu": {"Vzz_1e21_V_per_m2": -2.44, "asymmetry": 0.69, "Vzz_axis": "at 14° to its shortest bond (to Cl)", "isotope": "63Cu", "quadrupole_coupling_size_MHz": 13.0, "highest_NQR_line_MHz": 6.99}, "C1": {"Vzz_1e21_V_per_m2": 3.01, "asymmetry": 0.1}, "C2": {"Vzz_1e21_V_per_m2": 3.03, "asymmetry": 0.04}, "H1": {"Vzz_1e21_V_per_m2": 2.83, "asymmetry": 0.03, "isotope": "2H", "quadrupole_coupling_size_MHz": 0.196, "highest_NQR_line_MHz": 0.148}, "H2": {"Vzz_1e21_V_per_m2": 2.84, "asymmetry": 0.02, "isotope": "2H", "quadrupole_coupling_size_MHz": 0.196, "highest_NQR_line_MHz": 0.148}, "H3": {"Vzz_1e21_V_per_m2": 2.74, "asymmetry": 0.03, "isotope": "2H", "quadrupole_coupling_size_MHz": 0.19, "highest_NQR_line_MHz": 0.144}, "H4": {"Vzz_1e21_V_per_m2": 2.78, "asymmetry": 0.04, "isotope": "2H", "quadrupole_coupling_size_MHz": 0.192, "highest_NQR_line_MHz": 0.146}, "H5": {"Vzz_1e21_V_per_m2": 2.78, "asymmetry": 0.02, "isotope": "2H", "quadrupole_coupling_size_MHz": 0.192, "highest_NQR_line_MHz": 0.145}, "H6": {"Vzz_1e21_V_per_m2": 2.74, "asymmetry": 0.03, "isotope": "2H", "quadrupole_coupling_size_MHz": 0.189, "highest_NQR_line_MHz": 0.143}, "Se": {"Vzz_1e21_V_per_m2": -39.7, "asymmetry": 0.59}, "Cl": {"Vzz_1e21_V_per_m2": -7.78, "asymmetry": 0.89, "isotope": "35Cl", "quadrupole_coupling_size_MHz": 15.4, "highest_NQR_line_MHz": 8.64}}}, "structure": {"cell": {"a": 7.011, "b": 6.712, "c": 10.865, "beta": 93.98}, "sites": [["Cu", "4e", -0.0041, 0.053, 0.1214], ["C", "4e", 0.2291, 0.1191, 0.3947], ["C", "4e", 0.382, 0.125, 0.7065], ["H", "4e", 0.109, 0.0967, 0.4514], ["H", "4e", 0.2769, 0.5221, 0.859], ["H", "4e", 0.3553, 0.5038, 0.1469], ["H", "4e", 0.3436, 0.1999, 0.4458], ["H", "4e", 0.4457, 0.2467, 0.6572], ["H", "4e", 0.4695, 0.0847, 0.7895], ["Se", "4e", 0.1338, 0.2096, 0.7589], ["Cl", "4e", 0.2381, 0.6314, 0.5299]], "relaxed_in": "r²SCAN+rVV10", "starting_structure": "a calculated one from the Materials Project"}, "ground_state": {"method": "r²SCAN+rVV10", "program": "dft", "energy_above_hull_meV_per_atom": 66, "magnetic_order": "none"}, "notes_on_the_results": {"notes": ["By Löwdin's projections, Cu's d orbitals hold 9.85 electrons, and dxy + dx²−y² − (dxz + dyz)/2 − dz² is −0.01, with z along the axis of Vzz. These counts move charge from anions to cations, so they compare only between sites with like neighbours, and to about 0.03 electron. A positive imbalance makes Vzz more positive, but uneven p orbitals, which aren't counted, often outweigh it.", "Where the asymmetry is near 1, Vzz's sign and axis say little."]}, "run_times": {"this_property": ["r²SCAN+rVV10 single point with electric field gradients (44 atoms, 90 k-points): 20 s on 16 vCPUs (AMD EPYC).", "r²SCAN+rVV10 single point (44 atoms, 90 k-points): 30 s on 16 vCPUs (AMD EPYC).", "Together these used 13 vCPU-minutes."]}}